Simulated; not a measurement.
{"material": "amorphous SiO₂/largely crystalline HfO₂ with an oxide layer of Sn, at 10.9×10¹⁴ cations/cm²", "family": "thinner and thicker dipole layers between amorphous silica and largely crystalline hafnia", "design": {"dopant": "Sn", "codopant": null, "share": 50, "cations": 12}, "added_cations_1e14_per_cm2": {"Sn": 10.88}, "method": "Learned potentials made this structure. NEP89 quenched the two films, and PET-MAD relaxed them, and then, with every mass set to 25 u, melted the middle of the stack at 5000 K, held it at 3200 K for 4.5 ps, cooled it to 1400 K in 9 ps and then to 100 K, and relaxed it. r²SCAN at 500 eV (PAW, Γ point, dipole correction) then relaxed it for up to 12 steps, towards 0.12 eV/Å. Atoms tagged 0 stayed where the potentials put them, and those tagged 2 moved as one body. The undoped stacks' and crystalline oxides' values were calculated beforehand in the DFT code, with the same PAW files. A threshold shift is the vacuum step of a blank, which is the same stack with a layer of HfO₂, less this stack's. The blank's layer has as many cations as this one. What HSE06 adds to the blank is taken from a blank with eight. No cell was tested for whether bonds still join the silica to the hafnia.", "check_against_measurements": "At this dose the method failed its check. With La, Al and Y, mean shifts from the blank were 0.37 V off, where predicting no shift gives 0.29, though the three came out in the measured order. From the stack with no layer, which wasn't the check's zero, they were 0.20 V off. The measured values were interpolated or scaled from other doses, and the other elements and quantities are unchecked at this one. No measured shift was compared for Sn.", "limits": "There is no silicon channel, gate metal or fixed charge, and the layer was put at the interface by hand. The potentials have no explicit long-range electrostatics. PET-MAD's energies favour large dipoles more than r²SCAN's do, so it probably exaggerates differences between layers. The slab's free faces can set its gap. The melt's height is fixed by an assumed volume for each oxide, which the added thickness mostly repeats.", "note": "This is one small glass. Its step scatters from glass to glass by 0.6 to 1.2 V, depending on the layer, so only the mean of many is a prediction. A state's shares are as the DFT code divides it among the atoms, and another division would give other shares.", "zero_of_the_shifts": "The blank only adds HfO₂ to HfO₂, which should shift nothing, yet its vacuum step lies 0.41 ± 0.05 V from that of the stack with no layer, for an unknown cause. So the zero of these shifts is unsure by about that much, and those from the blank were mostly more negative than the measured ones.", "threshold_shift_of_all_cells_V": {"mean": 0.073, "standard_error": 0.07, "cells": 122, "mean_from_the_stack_with_no_layer": 0.473}, "r2SCAN": {"vacuum_step_hafnia_less_silica_eV": -1.763, "slab_gap_eV": 2.226, "highest_filled_state_shares": {"O": 0.94, "Si": 0.0, "Hf": 0.06, "Sn": 0.0}, "lowest_empty_state_shares": {"O": 0.58, "Si": 0.01, "Hf": 0.02, "Sn": 0.39}, "threshold_shift_V": 1.669, "largest_force_left_eV_per_angstrom": 0.197, "dopants": {"Sn": {"effective_coordination_number": 4.7, "oxygen_bond_angstrom": 2.006, "share_of_its_oxygens_on_Si": 0.3, "share_of_its_oxygens_on_Hf": 0.48}}, "Si_O_Si_bridges": 42, "oxygens_on_one_Si": 12, "O_O_bonds": 0}, "HSE06_on_that_structure": {"vacuum_step_hafnia_less_silica_eV": -1.843, "slab_gap_eV": 3.241}, "structure_from_the_learned_potentials": {"cell_angstrom": [10.5, 10.5, 31.0], "elements": "O O O O Si O O Si O O O Si O O Si O O Si O O O O O O O O O O Si O Si O Si O O Si O Si O O O O Si O Si O O Si O O Si Si Si O O Si O O O O O Si Si O Si Si O Si Si Si O O O O O O O O O O O Hf Hf O Hf Hf O O O O O O O O O O O O O Hf O Hf O Hf O O O Hf O O O O Hf O O O O O Hf O Hf O Hf Hf Hf Hf Hf Hf Hf Hf O O O Hf Hf O O Hf O O O Hf O Hf O O O O Sn Sn Sn O O O O Sn O Sn Sn Sn Sn O O O O Sn Sn O O O O O Sn O Sn O O O O O", "tags": "101111010100111100110011010010011000100010010101010101110000000101001001112111112221212111222121222222121211122211112212112111112122122222221112111111111111111111111111111111111111", "positions_angstrom": [[0.971, 1.613, 10.276], [8.316, 8.392, 5.575], [4.343, 1.577, 10.271], [1.398, 7.834, 13.849], [1.033, 1.722, 11.93], [8.128, 4.742, 12.441], [6.318, 6.711, 5.396], [4.099, 2.013, 11.829], [1.421, 1.264, 5.65], [8.104, 2.138, 11.993], [6.534, 1.057, 6.075], [5.37, 5.598, 6.088], [4.119, 9.499, 10.241], [4.382, 5.28, 9.812], [8.951, 7.589, 10.954], [4.622, 5.358, 20.084], [9.181, 1.003, 5.716], [1.27, 0.757, 8.947], [8.19, 10.0, 13.311], [0.126, 2.016, 15.528], [0.269, 9.429, 5.851], [5.67, 9.144, 5.883], [7.775, 7.306, 12.007], [3.093, 7.475, 9.0], [2.613, 5.385, 7.691], [6.51, 3.816, 10.608], [7.86, 4.992, 8.252], [8.038, 2.604, 7.433], [5.183, 4.65, 11.074], [3.978, 0.631, 5.851], [2.709, 4.539, 6.307], [9.27, 6.3, 10.043], [2.742, 8.726, 9.97], [3.137, 3.019, 6.604], [5.168, 0.045, 8.148], [8.206, 8.943, 8.475], [1.532, 9.694, 9.47], [0.126, 0.5, 6.234], [1.202, 4.577, 5.714], [2.591, 0.856, 8.02], [5.167, 5.929, 16.444], [9.595, 8.329, 7.896], [6.825, 8.054, 6.157], [2.382, 8.204, 11.447], [2.78, 1.459, 6.519], [6.491, 0.078, 10.444], [8.992, 4.563, 5.913], [7.168, 6.036, 12.789], [10.44, 6.802, 5.922], [8.619, 3.021, 17.641], [10.389, 5.257, 6.395], [1.229, 7.496, 12.27], [3.793, 6.082, 8.532], [10.273, 8.005, 11.772], [9.131, 3.723, 10.143], [1.389, 2.992, 15.846], [3.939, 5.173, 5.419], [8.042, 10.459, 7.909], [7.034, 8.044, 7.786], [0.086, 0.824, 7.846], [4.993, 6.322, 7.488], [9.786, 8.22, 6.281], [7.77, 4.099, 6.902], [8.394, 8.816, 10.057], [9.235, 4.966, 9.122], [5.047, 0.201, 9.744], [6.305, 4.276, 6.244], [5.329, 0.082, 6.525], [7.979, 3.57, 11.298], [7.97, 1.132, 6.798], [10.423, 5.112, 8.03], [0.341, 3.139, 12.302], [7.226, 0.65, 18.35], [9.72, 3.56, 21.992], [5.692, 7.08, 25.55], [10.119, 7.021, 21.967], [4.48, 3.568, 22.003], [7.032, 3.599, 21.398], [4.523, 0.104, 21.902], [4.632, 8.763, 19.996], [8.454, 1.828, 23.788], [1.734, 8.825, 25.176], [4.32, 0.077, 24.077], [3.942, 0.268, 18.615], [9.568, 3.579, 24.077], [6.186, 5.374, 21.452], [5.732, 5.323, 23.594], [0.81, 3.871, 19.466], [6.969, 0.255, 21.124], [10.06, 9.442, 15.562], [8.134, 7.075, 25.602], [2.882, 0.076, 25.601], [3.205, 5.327, 23.788], [7.121, 8.848, 19.532], [0.441, 7.078, 25.548], [3.395, 4.02, 18.32], [5.692, 3.576, 25.552], [0.484, 8.825, 23.591], [2.882, 3.576, 25.604], [1.734, 5.326, 25.176], [8.133, 0.076, 25.6], [6.986, 8.825, 25.177], [1.532, 0.129, 21.822], [1.734, 1.824, 25.176], [2.36, 8.367, 21.31], [0.482, 5.327, 23.59], [9.579, 10.465, 21.83], [0.408, 8.838, 21.426], [4.729, 7.103, 21.944], [3.205, 1.828, 23.788], [8.456, 8.826, 23.787], [8.454, 5.327, 23.786], [8.263, 7.106, 19.112], [9.686, 1.799, 19.984], [4.853, 2.397, 19.791], [10.035, 5.703, 14.573], [8.133, 3.578, 25.604], [5.732, 1.818, 23.594], [7.204, 1.972, 16.813], [0.482, 1.817, 23.592], [3.098, 3.661, 20.478], [2.798, 6.751, 18.393], [6.985, 1.824, 25.178], [6.073, 8.768, 21.503], [2.992, 10.321, 20.493], [0.292, 5.126, 21.414], [0.597, 1.924, 21.498], [10.362, 2.448, 18.179], [4.319, 3.578, 24.08], [5.883, 2.015, 21.475], [2.882, 7.076, 25.602], [5.733, 8.824, 23.594], [1.727, 3.522, 21.944], [9.57, 0.077, 24.075], [6.985, 5.326, 25.178], [3.205, 8.826, 23.787], [0.442, 3.578, 25.546], [4.32, 7.078, 24.077], [5.692, 0.077, 25.55], [0.441, 0.077, 25.548], [1.597, 9.429, 19.238], [8.661, 0.028, 19.917], [7.276, 7.095, 21.345], [9.57, 7.077, 24.075], [0.285, 0.586, 12.8], [7.205, 6.343, 14.36], [5.686, 5.76, 12.153], [5.408, 8.674, 14.563], [3.411, 7.066, 20.291], [9.563, 0.583, 14.358], [6.357, 7.345, 15.819], [2.263, 1.774, 20.084], [1.384, 5.893, 12.046], [2.333, 9.651, 16.054], [2.025, 3.806, 14.625], [4.03, 2.124, 17.814], [5.19, 8.56, 17.136], [5.241, 5.032, 18.138], [0.877, 9.468, 17.413], [4.231, 9.71, 15.736], [1.162, 5.604, 18.287], [10.011, 6.05, 19.43], [6.909, 5.599, 19.2], [10.085, 0.401, 17.947], [5.696, 3.252, 17.256], [10.46, 7.522, 15.134], [0.745, 4.668, 13.388], [2.318, 2.018, 16.771], [0.501, 7.404, 17.056], [5.18, 1.277, 12.815], [5.167, 0.864, 16.458], [7.967, 1.486, 15.13], [6.961, 0.569, 12.278], [2.61, 1.635, 12.324], [5.707, 9.831, 18.504], [4.198, 3.632, 11.86], [0.724, 4.102, 16.921], [9.575, 8.741, 19.814], [2.143, 5.601, 20.727], [7.885, 7.403, 17.168]]}, "structure_after_r2SCAN": {"cell_angstrom": [10.5, 10.5, 31.0], "elements": "O O O O Si O O Si O O O Si O O Si O O Si O O O O O O O O O O Si O Si O Si O O Si O Si O O O O Si O Si O O Si O O Si Si Si O O Si O O O O O Si Si O Si Si O Si Si Si O O O O O O O O O O O Hf Hf O Hf Hf O O O O O O O O O O O O O Hf O Hf O Hf O O O Hf O O O O Hf O O O O O Hf O Hf O Hf Hf Hf Hf Hf Hf Hf Hf O O O Hf Hf O O Hf O O O Hf O Hf O O O O Sn Sn Sn O O O O Sn O Sn Sn Sn Sn O O O O Sn Sn O O O O O Sn O Sn O O O O O", "tags": "101111010100111100110011010010011000100010010101010101110000000101001001112111112221212111222121222222121211122211112212112111112122122222221112111111111111111111111111111111111111", "positions_angstrom": [[0.974, 1.679, 10.203], [8.316, 8.392, 5.575], [4.245, 1.561, 10.256], [1.383, 7.479, 13.813], [0.942, 1.658, 11.841], [7.992, 4.689, 12.43], [6.318, 6.711, 5.396], [3.965, 1.975, 11.808], [1.421, 1.264, 5.65], [8.008, 2.098, 11.986], [6.534, 1.057, 6.075], [5.37, 5.598, 6.088], [4.084, 9.495, 10.253], [4.343, 5.278, 9.824], [8.889, 7.555, 10.953], [4.005, 5.291, 19.78], [9.181, 1.003, 5.716], [1.27, 0.757, 8.947], [8.089, 9.852, 13.011], [-0.164, 2.06, 14.952], [0.269, 9.429, 5.851], [5.67, 9.144, 5.883], [7.617, 7.222, 11.865], [3.088, 7.478, 8.997], [2.613, 5.385, 7.691], [6.397, 3.755, 10.617], [7.86, 4.992, 8.252], [8.038, 2.604, 7.433], [5.082, 4.601, 11.09], [3.978, 0.631, 5.851], [2.709, 4.539, 6.307], [9.311, 6.301, 10.039], [2.714, 8.725, 9.954], [3.137, 3.019, 6.604], [5.168, 0.045, 8.148], [8.206, 8.943, 8.475], [1.508, 9.702, 9.473], [0.126, 0.5, 6.234], [1.202, 4.577, 5.714], [2.591, 0.856, 8.02], [4.867, 5.801, 16.184], [9.595, 8.329, 7.896], [6.825, 8.054, 6.157], [2.286, 8.227, 11.425], [2.78, 1.459, 6.519], [6.43, 0.109, 10.426], [8.992, 4.563, 5.913], [7.07, 5.997, 12.747], [10.44, 6.802, 5.922], [8.301, 2.782, 17.297], [10.389, 5.257, 6.395], [1.22, 7.366, 12.2], [3.793, 6.082, 8.532], [10.153, 7.838, 11.959], [9.053, 3.729, 10.151], [1.01, 2.955, 15.589], [3.939, 5.173, 5.419], [8.042, 10.459, 7.909], [7.034, 8.044, 7.786], [0.086, 0.824, 7.846], [4.993, 6.322, 7.488], [9.786, 8.22, 6.281], [7.77, 4.099, 6.902], [8.426, 8.816, 10.059], [9.235, 4.966, 9.122], [4.992, 0.204, 9.728], [6.305, 4.276, 6.244], [5.329, 0.082, 6.525], [7.884, 3.533, 11.28], [7.97, 1.132, 6.798], [10.423, 5.112, 8.03], [0.255, 3.065, 12.218], [6.736, 0.442, 18.029], [9.063, 3.463, 21.71], [4.935, 6.979, 25.318], [9.385, 6.903, 21.713], [3.744, 3.5, 21.759], [6.321, 3.508, 21.226], [3.786, -0.046, 21.632], [3.967, 8.629, 19.689], [7.698, 1.727, 23.556], [0.978, 8.724, 24.944], [3.564, -0.024, 23.845], [3.52, 0.247, 18.366], [8.811, 3.477, 23.845], [5.462, 5.277, 21.253], [4.976, 5.222, 23.362], [0.347, 3.905, 19.153], [6.247, 0.228, 20.92], [9.811, 9.296, 15.107], [7.377, 6.973, 25.37], [2.125, -0.025, 25.369], [2.448, 5.226, 23.557], [6.485, 8.772, 19.438], [-0.316, 6.977, 25.316], [2.973, 3.927, 17.911], [4.935, 3.475, 25.32], [-0.273, 8.723, 23.359], [2.125, 3.475, 25.372], [0.977, 5.225, 24.944], [7.376, -0.026, 25.369], [6.23, 8.724, 24.946], [0.845, 0.017, 21.487], [0.978, 1.723, 24.945], [1.591, 8.296, 20.892], [-0.274, 5.226, 23.358], [8.862, 10.408, 21.667], [-0.302, 8.736, 21.274], [3.974, 7.033, 21.704], [2.448, 1.726, 23.556], [7.7, 8.724, 23.555], [7.697, 5.226, 23.554], [7.661, 7.038, 19.042], [9.166, 1.574, 19.631], [4.179, 2.371, 19.56], [9.855, 5.528, 14.169], [7.376, 3.476, 25.372], [4.976, 1.717, 23.362], [6.843, 1.805, 16.521], [-0.275, 1.716, 23.36], [2.424, 3.589, 20.128], [2.128, 6.568, 18.149], [6.228, 1.723, 24.946], [5.298, 8.691, 21.297], [2.298, 10.231, 20.104], [-0.316, 5.032, 21.165], [-0.082, 1.809, 21.272], [10.064, 2.254, 17.92], [3.562, 3.476, 23.849], [5.144, 1.958, 21.26], [2.125, 6.975, 25.37], [4.976, 8.723, 23.362], [1.068, 3.371, 21.644], [8.814, -0.024, 23.843], [6.228, 5.225, 24.947], [2.448, 8.725, 23.555], [-0.315, 3.477, 25.314], [3.563, 6.977, 23.846], [4.935, -0.024, 25.318], [-0.316, -0.025, 25.316], [1.25, 9.333, 18.662], [7.948, -0.036, 19.806], [6.532, 7.007, 21.194], [8.814, 6.976, 23.843], [0.142, 0.461, 12.543], [7.193, 6.45, 14.301], [5.561, 5.676, 12.221], [5.22, 8.618, 14.281], [2.729, 6.957, 20.003], [9.349, 0.538, 14.048], [6.01, 7.291, 15.655], [1.526, 1.68, 19.702], [1.425, 5.803, 11.782], [2.026, 9.714, 15.562], [1.928, 3.796, 14.568], [3.6, 2.043, 17.487], [4.689, 8.516, 16.798], [4.797, 4.888, 17.888], [0.552, 9.384, 16.872], [3.917, 9.676, 15.286], [0.45, 5.585, 17.874], [9.443, 6.029, 19.176], [6.369, 5.479, 19.044], [9.836, 0.373, 17.308], [5.369, 3.098, 17.093], [10.093, 7.379, 14.665], [0.801, 4.618, 13.176], [1.728, 1.943, 16.665], [0.014, 7.29, 16.635], [5.018, 1.228, 12.815], [4.69, 0.856, 16.073], [7.593, 1.247, 14.81], [6.802, 0.564, 12.283], [2.497, 1.555, 12.318], [5.157, 9.672, 18.271], [4.053, 3.595, 11.845], [0.198, 4.017, 16.589], [8.977, 8.76, 19.61], [1.594, 5.513, 20.708], [7.352, 7.424, 17.143]]}, "run_times": ["melt and quench of 2 cells with the learned potential PET-MAD, 64 runs (180 atoms): 2,368 to 6,278 s each on 4 vCPUs (AMD EPYC, Intel Xeon).", "r²SCAN relaxation, 126 runs (180 atoms): 95 to 953 s each on 16 vCPUs (AMD EPYC, Intel Xeon).", "HSE06 single point, 4 runs (180 atoms): 495 to 912 s each on 16 vCPUs (AMD EPYC, Intel Xeon)."]}